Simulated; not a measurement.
{"formula": "Mn5Co6Ga", "space_group": "Cmmm", "property": "plasma frequency and Fermi velocity", "method": {"name": "r²SCAN", "program": "The DFT code and BoltzTraP2 26.3.1", "known_error": "In our tests on 28 metals, its plasma frequencies missed the measured ones by 13% in the median and were mostly too high, most of all in the magnets Fe and FeSn, at 1.7 and 2.6 times the measured."}, "notes": ["BoltzTraP2 interpolated the bands from 4450 irreducible k-points. The sums over the Fermi surface are at 300 K, without spin–orbit coupling. The plasma frequency is Drude's, unscreened. All electrons are taken to have one mean free path λ, which isn't calculated. Correlations that make electrons heavier are left out.", "These are the figures of the magnetic order that is given, and can change much with that order.", "The remaining notes are on the crystal's structure and ground state.", "r²SCAN puts the magnetic metals Cr, Fe and Co too low in energy beside many of their compounds, so one that has been made can seem unstable, most of all where that element is among its competing phases.", "r²SCAN can give a metal moments that are too large, or that the real one lacks, and can choose the wrong order.", "r²SCAN's large moments on Mn made several metals' volumes over 5% too large in our tests."], "structure": {"cell": {"a": 4.006, "b": 12.036, "c": 5.69}, "sites": [["Mn", "2a", 0, 0, 0], ["Mn", "4i", 0, 0.333, 0], ["Mn", "4j", 0, 0.3352, 0.5], ["Co", "4l", 0, 0.5, 0.2423], ["Co", "8n", 0, 0.1683, 0.2476], ["Ga", "2d", 0, 0, 0.5]], "relaxed_in": "r²SCAN", "starting_structure": "a calculated one from the Alexandria database"}, "values": {"plasma_frequency_eV": 2.84, "rms_fermi_velocity_1e5_m_per_s": 2.47, "resistivity_times_mean_free_path_1e-16_ohm_m2": 17.0, "lowest_plasma_frequency_eV": 2.7, "highest_plasma_frequency_eV": 3.07, "resistivity_times_mean_free_path_along_best_axis_1e-16_ohm_m2": 14.7, "resistivity_times_mean_free_path_along_worst_axis_1e-16_ohm_m2": 19.4, "spin_polarisation_of_current_percent": 97}, "ground_state": {"method": "r²SCAN", "program": "dft", "energy_above_hull_meV_per_atom": 53, "magnetic_order": "ferromagnetic"}, "notes_on_the_results": {"notes": ["The plasma frequency is 3.07 eV along a, 2.73 along b and 2.70 along c, with a root mean square of 2.84.", "The resistivity times λ is 14.7 × 10⁻¹⁶ Ω m² along a, 17.5 along b and 19.4 along c, with a harmonic mean of 17.0.", "The mean plasma frequency is 2.82 eV for the majority spin and 0.36 eV for the minority spin, which add in squares. In these sums the two spins have 0.54 and 0.04 states per eV and atom, with root-mean-square velocities of 2.53 and 1.25 × 10⁵ m/s. With one relaxation time, the current's spin polarisation is 97%, in favour of the majority spin."]}, "run_times": {"this_property": ["r²SCAN single point with band energies, 13 runs (12 atoms, 576 k-points, spin-polarised): from 49 s (bands at 102 k-points) to 3.9 min (bands at 343 k-points) on 4 vCPUs, summing to 23 min.", "r²SCAN single point with band energies, 5 runs (12 atoms, 576 k-points, spin-polarised): from 4 s (bands at 320 k-points) to 4 s (bands at 335 k-points) on one H100 GPU, summing to 20 s.", "r²SCAN single point with band energies, 8 runs (12 atoms, 576 k-points, spin-polarised): from 24 s to 41 s (both of those: bands at 342 k-points) on 16 vCPUs, summing to 4.8 min.", "BoltzTraP2, band interpolation and Boltzmann transport, 4 runs (12 atoms, 19 bands): from 6 s (102 irreducible k-points) to 24 s (1,672 irreducible k-points) on 4 vCPUs (AMD EPYC), summing to 47 s.", "BoltzTraP2, band interpolation and Boltzmann transport (12 atoms, 19 bands, 4,450 irreducible k-points): 47 s on 32 vCPUs (AMD EPYC).", "Together these used 3.3 vCPU-hours and 20 s of an H100."]}}